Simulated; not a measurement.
{"formula": "LiGeBO4", "space_group": "I-4", "property": "band gap under pressure", "method": {"name": "r²SCAN, from cells of slightly less and more volume with the shape and atoms relaxed, at 0 K", "program": "dft", "known_error": "In our tests of r²SCAN on nine mostly stiff crystals without moments, the gap's dE/d ln V was on average 1.0 eV from the measured one and its dE/dP 7 meV per GPa, though a soft crystal's error per GPa can be many times that."}, "notes": ["The remaining notes are on the crystal's structure and ground state.", "The gap in r²SCAN is typically 20 to 30% too narrow, by our tests."], "structure": {"cell": {"a": 4.496, "c": 6.909}, "sites": [["Li", "2a", 0, 0, 0], ["Ge", "2b", 0, 0, 0.5], ["B", "2c", 0, 0.5, 0.25], ["O", "8g", 0.1706, 0.287, 0.3679]], "relaxed_in": "r²SCAN", "starting_structure": "a measured one from the Crystallography Open Database"}, "values": {"gap_slope_with_pressure_meV_per_GPa": 42.1, "gap_slope_with_log_volume_eV": -4.11, "least_direct_gap_slope_with_log_volume_eV": -2.99, "hydrostatic_bulk_modulus_GPa": 97.7}, "ground_state": {"method": "r²SCAN", "program": "dft", "energy_above_hull_meV_per_atom": 0, "band_gap_eV": 5.51, "magnetic_order": "none"}, "notes_on_the_results": {"notes": ["With 2% less and more volume (steps of 0.02 in ln V), and the shape and atoms relaxed, the pressure changes by +2.03 and −1.88 GPa, which is a bulk modulus of 97.7 GPa. Each 1% of volume changes a by 0.36% and c by 0.28%.", "The r²SCAN gap changes by +83 meV when squeezed and by −82 meV when stretched, so dE/d ln V is −4.11 eV and dE/dP is 42.1 meV per GPa.", "The least direct gap changes by +60 meV when squeezed and by −60 meV when stretched, so its dE/d ln V is −2.99 eV and its dE/dP is 30.6 meV per GPa."]}, "run_times": {"this_property": ["r²SCAN relaxation in a fixed cell, 5 runs (7 atoms, 576 k-points): from 6 s (1 step) to 10 s (4 steps) on 16 vCPUs (AMD EPYC), summing to 38 s.", "r²SCAN single point with band energies, 3 runs (7 atoms, 5×5×5 k-mesh, bands at 64 k-points): 6 to 10 s each on 4 vCPUs (AMD EPYC), summing to 22 s.", "Together these used 12 vCPU-minutes."]}}